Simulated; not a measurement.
{"formula": "HgGeSe", "space_group": "P3m1", "property": "refractive index and optical absorption", "method": {"name": "r²SCAN+rVV10 by independent particles, moved to HSE06's gap, without excitons, local fields, phonons or spin–orbit coupling", "program": "dft", "known_error": "In our tests on 54 crystals with direct gaps over 1.2 eV, it missed the refractive index measured below the gap by 3% on average, while Abbe numbers were about a quarter too high, and absorption near the edge was often only half the measured."}, "notes": ["Local fields would lower the index and the absorption most for light polarised perpendicular to its layers. In our tests on four layered semiconductors, that index less the one within the layers was 0.2 to 0.6 too high, so a large birefringence may be half the real one, and a small one many times too small or of the wrong sign. If p, d or f levels of Hg form a band edge, spin–orbit coupling mixes them, which can shrink the spread between polarisations.", "The remaining notes are on the crystal's structure and ground state.", "With spin–orbit coupling a gap in r²SCAN+rVV10 is usually too narrow, so it needn't be nearer the real one than the gap without."], "caution": "Some of these results are doubtful; see the notes after them.", "values": {"refractive_index_at_long_wavelengths": 3.39, "electronic_permittivity": 11.5, "refractive_index_at_589_nm": 4.7, "refractive_index_at_589_nm_by_polarisation": {"across c": 4.85, "along c": 4.47}, "birefringence_at_long_wavelengths": 0.081, "birefringence_at_589_nm": 0.379, "abbe_number": null, "onset_of_direct_absorption_at_1_per_μm_eV": 1.55, "onset_above_band_gap_eV": 1.22, "onset_of_direct_absorption_at_10_per_μm_eV": 1.9, "direct_absorption_at_589_nm_per_μm": 24, "efficiency_of_an_ideal_solar_cell_0.5_μm_thick_by_direct_absorption_percent": 2.1}, "structure": {"cell": {"a": 3.623, "c": 7.21}, "sites": [["Hg", "1a", 0, 0, 0], ["Ge", "1b", "1/3", "2/3", 0.3781], ["Se", "1c", "2/3", "1/3", 0.5767]], "relaxed_in": "r²SCAN+rVV10", "starting_structure": "a calculated one from the Alexandria database"}, "ground_state": {"method": "r²SCAN+rVV10", "program": "dft", "energy_above_hull_meV_per_atom": 97, "magnetic_order": "none"}, "notes_on_the_results": {"notes": ["Every transition is moved up by 0.19 eV, which makes the least direct gap 1.37 eV, as in HSE06. The band gap in HSE06 is 0.33 eV, and without phonons nothing is absorbed between the two.", "The transition across r²SCAN+rVV10's least direct gap, at Γ, is allowed: its Kane energy 2|p|²/m is 3.99 eV, as a mean over polarisations (0.00 across c and 12 along c).", "Some polarisation reaches 1 per μm at 1.39 eV, and at 1.74 eV all of them do, a spread of 0.35 eV. By axis, it is first reached at 1.74 eV across c and 1.39 eV along c.", "Up to 8 eV, the mean ε₂, smoothed, has peaks of 14 at 2.3 eV and 16 at 4.1 eV.", "Light of 589 nm lies above the direct gap, so the index there is the real part of a complex one, which we haven't tested and which can change fast with the wavelength. The mean index doesn't rise from 656 nm to 486, where it is 4.49 and 3.41, so it has no Abbe number.", "Sunlight (AM1.5G) offers 68.5 mA/cm² above the band gap of 0.33 eV, of which a film 500 nm thick on a mirror, with no reflection at its front, absorbs 28.8 by direct transitions. With only the radiative loss of a perfect absorber with that gap, a film's efficiency would be 2.1%. With so indirect a gap a real film also absorbs with a phonon's help, as silicon does, and could be far more efficient.", "Spin–orbit coupling, which is left out, narrows the least direct gap by 0.06 eV, and may move the onsets by as much. A solar cell's efficiency could be far from this one.", "The onsets share the error of HSE06's gap. In our tests on 27 semiconductors to which it gave under 1 eV, HSE06 missed the measured gap by 0.2 eV on average.", "The remaining notes are on the crystal's structure and ground state.", "Another structure of this formula, one from Alexandria in space group P2_1/m, lies 25 meV per atom below the crystal.", "In r²SCAN+rVV10, a gap as narrow as this crystal's is often half the real one, or less."]}, "run_times": {"this_property": ["HSE06 single point with band energies (3 atoms, 243 k-points, bands at 4 k-points): 26 s on 16 vCPUs (AMD EPYC).", "r²SCAN+rVV10 single point with independent-particle optics, 2 runs (3 atoms, 450 k-points): 15 s (1 k-point for the optics, 6 empty bands) and 86 s (16 empty bands) on 4 vCPUs (AMD EPYC).", "Together these used 14 vCPU-minutes."]}}